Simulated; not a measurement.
{"formula": "La2AuN", "space_group": "Pnma", "property": "electric field gradients and quadrupole couplings", "method": {"name": "r²SCAN+rVV10", "program": "dft", "known_error": "These runs use's own PAW data, which differ from the ground state's."}, "notes": ["The gradients are for atoms at rest. Vzz is the tensor's principal value of largest size. A coupling is the size of eQVzz/h, for the isotope's tabulated quadrupole moment Q (Stone, IAEA, INDC(NDS)-0833, 2021). A site's number counts its element's sites in the structure's order.", "Spin–orbit coupling is left out, which can move the gradients at and beside Au. In our tests it moved some heavy elements' by next to nothing, and Bi's in Bi₂Se₃ by over half."], "caution": "Some of these results are doubtful; see the notes after them.", "values": {"sites": {"La1": {"Vzz_1e21_V_per_m2": -11.9, "asymmetry": 0.5, "isotope": "139La", "quadrupole_coupling_size_MHz": 59.3, "highest_NQR_line_MHz": 12.4}, "La2": {"Vzz_1e21_V_per_m2": 13.3, "asymmetry": 0.41, "isotope": "139La", "quadrupole_coupling_size_MHz": 66.3, "highest_NQR_line_MHz": 14.0}, "Au": {"Vzz_1e21_V_per_m2": -11.4, "asymmetry": 0.81, "Vzz_axis": "at 64° to its shortest bond (to La)", "isotope": "197Au", "quadrupole_coupling_size_MHz": 151, "highest_NQR_line_MHz": 83.3}, "N": {"Vzz_1e21_V_per_m2": -2.1, "asymmetry": 0.77, "isotope": "14N", "quadrupole_coupling_size_MHz": 1.04, "highest_NQR_line_MHz": 0.977}}}, "structure": {"cell": {"a": 7.285, "b": 4.039, "c": 13.709}, "sites": [["La", "4c", 0.1051, 0.25, 0.2286], ["La", "4c", 0.2021, 0.25, 0.9669], ["Au", "4c", 0.1106, 0.25, 0.6422], ["N", "4c", 0.4451, 0.25, 0.4108]], "relaxed_in": "r²SCAN+rVV10", "starting_structure": "a calculated one from the Alexandria database"}, "ground_state": {"method": "r²SCAN+rVV10", "program": "dft", "energy_above_hull_meV_per_atom": 75, "magnetic_order": "none"}, "notes_on_the_results": {"notes": ["At Au, a coarser mesh of k-points changes the gradient by 7%.", "By Löwdin's projections in the DFT code, Au's d orbitals hold 9.62 electrons, and dxy + dx²−y² − (dxz + dyz)/2 − dz² is −0.02, with z along the axis of Vzz. These counts move charge from anions to cations, so they compare only between sites with like neighbours, and to about 0.03 electron. A positive imbalance makes Vzz more positive, but uneven p orbitals, which aren't counted, often outweigh it.", "The gradient at Au is less sure than the known error says. Those of linear gold(I) were 11 to 38% too small, and those of square-planar gold(III) up to 1.9 mm/s off, most of all where the measured one is near zero.", "At La1, La2 and N, a coarser mesh of k-points may change the gradient by up to a quarter, or by 0.04 × 10²¹ V/m² where it is small.", "Where the asymmetry is near 1, Vzz's sign and axis say little."]}, "run_times": {"this_property": ["r²SCAN+rVV10 single point with electric field gradients (16 atoms, 504 k-points): 3.0 min on 4 vCPUs (Intel Xeon).", "r²SCAN+rVV10 single point with electric field gradients on a coarser k-mesh as a check (16 atoms, 240 k-points): 7.3 min on 4 vCPUs (Intel Xeon).", "r²SCAN+rVV10 single point (16 atoms, 240 k-points): 28 s on 16 vCPUs (AMD EPYC).", "Together these used 49 vCPU-minutes."]}}